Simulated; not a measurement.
{"film": "amorphous In–Zn oxide (In:Zn = 1:3)", "defect": "one added H", "method": "Plane-wave PAW DFT in VASP 6.6.1, with the potentials In_d, Ga_d_GW, Zn, O and H, at 450 eV, in a periodic amorphous cell of about 72 metal atoms, made self-consistent at the one k-point (¼, ¼, ¼). Each run begins with a rough one in PBEsol, which in a charged cell gives a BRMIX warning, as it starts from neutral atoms. Every run is a single point at a structure that r²SCAN relaxed in our DFT code, in a cell that a learned potential had quenched. A defect's structure is a minimum from a search about one site. It needn't be the lowest there, nor its charge the stable one. The cell has one defect for about 100 O, and a uniform background cancels any charge. Its O are matched to the perfect film's by the least movement, which also names any vacant site, and a distance from the defect is from the nearest of that site and its H. r²SCAN and LAK are meta-GGAs, and HSE06 is a screened hybrid. A quadrupole coupling, as NMR sees it, is C_Q = eQV_zz/h, where V_zz is the largest principal value in size of the electric field gradient at the nucleus, with the atoms at rest and no spin. η is that tensor's asymmetry, from 0 to 1, and near 1 the sign of C_Q means little. Q is 2.85783 for ²H, −25.58 for ¹⁷O, 772 for ¹¹⁵In, 107 for ⁷¹Ga and 122 for ⁶⁷Zn, in mb (Pyykkö, Mol. Phys. 116, 1328, 2018), the last good to 8%. The cores are frozen, so their polarisation is left out. The atoms described are any H, any hydroxyl's O, the nearest metal to any H on metal and, where electrons are trapped, the nearby metal or pair of metals whose spheres gain most s electrons in r²SCAN. Beside an H, those must also match the metals that hold the electrons in our DFT code. If that leaves no O or no metal, the most changed one is added, which is that within 4 Å whose 1s level the defect moves most, up or down. In, Ga and Zn count as bonded to O within 2.65, 2.35 and 2.5 Å, and to H within 2.45, 2.2 and 2.25, and H to O within 1.3.", "film's_making": "The film is modelled by 7 cubic, periodic and stoichiometric cells of 153 atoms, with no surface and no hydrogen of their own. A learned potential cooled each from a melt, at 30 K/ps from 1,900 to 700 K, at no pressure. Most compositions were cooled more slowly, but those like this one then tend to crystallise. 3 more of this film's cells were dropped for beginning to crystallise. r²SCAN relaxed the cells to zero pressure, though a cube keeps a shear stress of about 1 GPa, and aged them: it put a vacancy (neutral, and +2) or a proton at each O, or a hydride beside each metal atom, relaxed, undid that and relaxed again, and kept any form that was over 0.04 eV lower with no O–O or metal–metal bond. A wider search can still find lower ones. A sputtered or ALD film isn't made so, and its structure may differ.", "known_errors": "Against PySCF's r²SCAN with all electrons in 11 small molecules, the gradients at In, Ga and Zn were on average 10 to 12% too small with the usual potentials, and 2 to 4% with semicore ones, which free the next s and p shells. With either they were about 4% too small at O, and 3% too large at H. In four cells of amorphous InGaZnO₄, semicore potentials raised In's by 10%, Ga's by 9% and Zn's by 4%. No value here is corrected for that. In five defects' cells with the usual potentials, a cutoff of 600 eV or four k-points moved an element's in r²SCAN by under 1% on average. No larger cell was tried, and no second code has repeated a film.", "lab_check": "Against seven measured couplings of Zn, Ga and O in crystalline oxides and hydroxides, r²SCAN's median miss was 20%, which misses our bar of 15%, LAK's 20% and HSE06's 18%. r²SCAN's were 20 to 26% too small at three Ga, 43% at the one Zn, and up to 17% too large at three O. With semicore potentials, which we tried afterwards, its median miss was 18%. We found none at In or H, or in a film.", "series": "Quadrupole couplings: added H atoms in amorphous In–Zn oxide (In:Zn = 1:3)", "cell": {"name": "cell 4, site 144", "atoms_with_no_defect": "In18 Zn54 O81", "side_Å": 12.36, "film's_density_g/cm³": 6.03}, "charge": "−1", "hydrogen_is": "a hydroxyl", "atoms_within_4_Å_of_the_defect_or_described_below,_by_their_numbers_in_this_cell,_xyz_in_Å": "H 153: 0.00 0.00 0.00; O 151: 0.84 0.50 0.17; Zn 51: -1.11 -1.46 -1.14; Zn 61: -0.54 2.08 0.97; Zn 25: 1.62 -0.90 1.48; Zn 59: -2.31 -0.18 0.66; Zn 23: 0.87 1.51 -1.70; O 118: -0.82 2.34 -1.06; O 119: -1.65 0.94 2.17; O 128: 0.46 -2.11 -2.14; Zn 67: -2.45 1.17 -1.66; O 144: 0.28 -1.63 2.80; O 116: -1.24 -3.09 -0.04; O 99: 2.31 -2.45 0.49; O 104: -2.31 -0.60 -2.59; O 108: 2.58 0.39 2.52; Zn 32: -0.72 -3.01 1.90; Zn 28: -0.56 -0.06 3.67; O 143: -3.51 1.32 0.01; O 107: 2.77 2.06 -1.67; O 110: 1.01 0.69 -3.64; O 146: 0.57 3.12 2.18; In 2: 2.58 -2.39 -1.74", "about_this_form": ["A wider search in r²SCAN has since found a lower form at this site and charge.", "In r²SCAN this form's highest filled level lies over the conduction edge or within 0.3 eV of it, so in a larger cell the band may take its electrons.", "Its H is bonded as at charge +1, and metals nearby trap the two further electrons. Except in Ga-rich films with no In, such forms nearly always lie over their site's form at +1 in HSE06, even with the Fermi level at the conduction edge."], "nuclei": [{"nucleus": "²H of atom 153", "is": "a hydroxyl's H", "neighbours_(and_how_many_O_each_metal_has)": "nearest O at 0.988 and 2.70 Å; its O has Zn at 2.07 Å (4 O), Zn at 2.13 Å (4 O), Zn at 2.24 Å (4 O)", "C_Q_MHz": {"r²SCAN": 0.24, "LAK": 0.237, "HSE06": 0.241}, "η": {"r²SCAN": 0.02, "LAK": 0.02, "HSE06": 0.02}}, {"nucleus": "¹⁷O of atom 151", "is": "a hydroxyl's O", "neighbours_(and_how_many_O_each_metal_has)": "Zn at 2.07 Å (4 O), Zn at 2.13 Å (4 O), Zn at 2.24 Å (4 O); H at 0.988 Å", "from_the_defect_Å": 0.99, "in_the_perfect_film": "Zn at 2.01 Å (4 O), Zn at 2.03 Å (4 O), Zn at 2.04 Å (4 O), Zn at 2.10 Å (4 O)", "moved_from_there_Å": 0.54, "in_the_perfect_film_in_r²SCAN": {"C_Q_MHz": 2.29, "η": 0.91}, "C_Q_MHz": {"r²SCAN": -5.16, "LAK": -5.42, "HSE06": -5.02}, "η": {"r²SCAN": 0.5, "LAK": 0.42, "HSE06": 0.54}}, {"nucleus": "⁶⁷Zn of atom 59", "is": "a metal with a share of the trapped electrons", "neighbours": "O at 2.00, 2.03 and 2.10 Å; nearest metal Zn at 2.52 Å", "from_the_defect_Å": 2.41, "in_the_perfect_film": "O at 1.93, 1.95, 1.96 and 2.04 Å; nearest metal Zn at 2.76 Å", "moved_from_there_Å": 0.31, "s_electrons_gained_in_r²SCAN": 0.09, "in_the_perfect_film_in_r²SCAN": {"C_Q_MHz": 22.4, "η": 0.77}, "C_Q_MHz": {"r²SCAN": -13.9, "LAK": -15.2, "HSE06": -15.6}, "η": {"r²SCAN": 0.89, "LAK": 0.83, "HSE06": 0.82}}, {"nucleus": "⁶⁷Zn of atom 51", "is": "a metal with a share of the trapped electrons", "neighbours": "O at 1.97, 1.97 and 2.07 Å; nearest metal Zn at 2.52 Å", "from_the_defect_Å": 2.16, "in_the_perfect_film": "O at 1.91, 1.93, 2.04 and 2.04 Å; nearest metal Zn at 2.92 Å", "moved_from_there_Å": 0.57, "s_electrons_gained_in_r²SCAN": 0.08, "in_the_perfect_film_in_r²SCAN": {"C_Q_MHz": -15.2, "η": 0.7}, "C_Q_MHz": {"r²SCAN": 27.5, "LAK": 28.0, "HSE06": 28.0}, "η": {"r²SCAN": 0.16, "LAK": 0.16, "HSE06": 0.19}}], "other_atoms_within_4_Å": {"columns": "the atom (and its neighbours), its distance from the defect in Å, C_Q in MHz in the perfect film in r²SCAN, the same here in r²SCAN, LAK and HSE06, and η here in r²SCAN", "rows": ["Zn 61 (4 O) 2.35 20.1 27.3 28.1 27.8 0.22", "Zn 25 (4 O) 2.38 12.0 -18.8 -19.1 -19.3 0.63", "Zn 23 (4 O) 2.44 -18.1 -23.0 -23.4 -23.8 0.94", "O 118 (InZn3) 2.70 -0.57 -0.90 -1.01 -0.81 0.48", "O 119 (Zn4) 2.89 1.49 1.44 1.43 1.61 0.32", "O 128 (InZn3) 3.04 1.39 1.55 1.46 1.60 0.47", "Zn 67 (4 O) 3.18 9.2 10.8 11.1 11.3 0.85", "O 144 (Zn4) 3.25 1.67 2.00 1.95 2.03 0.69", "O 116 (InZn3) 3.33 -1.83 1.46 1.35 1.55 0.66", "O 99 (InZn3) 3.41 2.42 2.31 2.19 2.40 0.35", "O 104 (Zn4) 3.52 -2.18 1.77 1.59 1.78 0.51", "O 108 (In2Zn2) 3.63 -1.59 -1.54 -1.46 -1.60 0.52", "Zn 32 (4 O) 3.63 23.7 16.2 16.6 16.6 0.65", "Zn 28 (4 O) 3.71 16.1 13.8 14.1 14.0 0.21", "O 143 (Zn5, was Zn4) 3.75 2.95 2.63 2.45 2.67 0.58", "O 107 (InZn3) 3.83 -1.71 -1.66 -1.66 -1.63 0.73", "O 110 (InZn3) 3.84 -1.74 -2.02 -1.94 -2.04 0.23", "O 146 (In3Zn) 3.85 -2.06 2.18 2.08 2.26 0.61", "In 2 (6 O) 3.92 141 142 141 150 0.65"]}, "run_times": ["r²SCAN ground state, with core levels and field gradients, in VASP, 2 runs (153 to 154 atoms): 417 to 459 s each on 16 vCPUs (AMD EPYC).", "LAK ground state, with core levels and field gradients, in VASP (154 atoms): 472 s on 16 vCPUs (Intel Xeon).", "HSE06 ground state, with core levels and field gradients, in VASP (154 atoms): 1,852 s on 16 vCPUs (Intel Xeon)."]}